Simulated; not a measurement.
{"formula": "Cs3Bi2", "space_group": "C2/c", "property": "shifts of the vibrations at Γ with pressure", "method": {"name": "harmonic modes at Γ, from force constants by displacements in r²SCAN+rVV10, in cells with 2% less and more volume, with the shape and atoms relaxed, in the same magnetic order", "program": "The DFT code, with our own scripts for the modes and their slopes", "known_error": "In our only test on a metal, Sb, the slope was nearly twice the measured one, while in 14 insulators without moments, half of 62 measured slopes, all under 10 cm⁻¹ per GPa, were met within 0.4."}, "notes": ["A Grüneisen parameter is −d ln ν/d ln V, and a slope is that times the frequency over the bulk modulus, both at zero pressure and 0 K.", "Under 50 cm⁻¹ neither a Grüneisen parameter nor a slope counts as a value, since a small error in the forces can change them much.", "In our tests, two codes' Grüneisen parameters differed by up to 0.15 for lines above 170 cm⁻¹, and mostly by up to 0.4 for those from 90 to 150, and none under 90 was compared. For a line near 90 cm⁻¹ that pressure softens fast, they were −5.9 and −4.4.", "In our tests on 20 non-magnetic metals in r²SCAN, 1.5 times the k-points along each axis changed the highest line's Grüneisen parameter by 3% or less in 18, and by 10 and 14% in the other two.", "The cell's angles change too, so the axes' changes needn't add up to the volume's.", "The k-points can move a metal's low modes far: in our tests a denser mesh raised one by half in one metal, and made a large imaginary one real in another.", "The vibrations are calculated without spin–orbit coupling, which can shift them with such heavy atoms."], "caution": "Some of these results are doubtful; see the notes after them.", "structure": {"cell": {"a": 10.02, "b": 10.197, "c": 10.182, "beta": 103.39}, "sites": [["Cs", "4e", 0, 0.1606, 0.25], ["Cs", "8f", 0.2155, 0.4503, 0.9889], ["Bi", "8f", 0.0963, 0.221, 0.6605]], "relaxed_in": "r²SCAN+rVV10", "starting_structure": "a measured one from the Crystallography Open Database"}, "values": {"highest_mode_slope_cm-1_per_GPa": 6.1, "highest_mode_gruneisen_parameter": 0.6, "least_gruneisen_parameter_of_modes_from_50_cm-1": 0.6, "modes": [{"frequency_cm-1": 27, "symmetry": "Bg", "allowed_in": "Raman", "gruneisen_parameter": null, "slope_cm-1_per_GPa": null, "kinetic_energy_and_motion": "Bi 83%, Cs 17%; shifts Bi₂ groups"}, {"frequency_cm-1": 28, "symmetry": "Bg", "allowed_in": "Raman", "gruneisen_parameter": null, "slope_cm-1_per_GPa": null, "kinetic_energy_and_motion": "Bi 67%, Cs 33%; turns Bi₂ groups"}, {"frequency_cm-1": 29, "symmetry": "Ag", "allowed_in": "Raman", "gruneisen_parameter": null, "slope_cm-1_per_GPa": null, "kinetic_energy_and_motion": "Bi 66%, Cs 34%; shifts Bi₂ groups"}, {"frequency_cm-1": 32, "symmetry": "Bu", "allowed_in": "infrared", "gruneisen_parameter": null, "slope_cm-1_per_GPa": null, "kinetic_energy_and_motion": "Bi 90%; turns Bi₂ groups"}, {"frequency_cm-1": 35, "symmetry": "Ag", "allowed_in": "Raman", "gruneisen_parameter": null, "slope_cm-1_per_GPa": null, "kinetic_energy_and_motion": "Cs 74%, Bi 26%"}, {"frequency_cm-1": 37, "symmetry": "Au", "allowed_in": "infrared", "gruneisen_parameter": null, "slope_cm-1_per_GPa": null, "kinetic_energy_and_motion": "Cs 80%, Bi 20%"}, {"frequency_cm-1": 38, "symmetry": "Bu", "allowed_in": "infrared", "gruneisen_parameter": null, "slope_cm-1_per_GPa": null, "kinetic_energy_and_motion": "Cs 94%"}, {"frequency_cm-1": 40, "symmetry": "Bg", "allowed_in": "Raman", "gruneisen_parameter": null, "slope_cm-1_per_GPa": null, "kinetic_energy_and_motion": "Cs 68%, Bi 32%"}, {"frequency_cm-1": 42, "symmetry": "Au", "allowed_in": "infrared", "gruneisen_parameter": null, "slope_cm-1_per_GPa": null, "kinetic_energy_and_motion": "Cs 57%, Bi 43%"}, {"frequency_cm-1": 43, "symmetry": "Bg", "allowed_in": "Raman", "gruneisen_parameter": null, "slope_cm-1_per_GPa": null, "kinetic_energy_and_motion": "Cs 74%, Bi 26%"}, {"frequency_cm-1": 44, "symmetry": "Ag", "allowed_in": "Raman", "gruneisen_parameter": null, "slope_cm-1_per_GPa": null, "kinetic_energy_and_motion": "Bi 75%, Cs 25%; turns Bi₂ groups"}, {"frequency_cm-1": 46, "symmetry": "Ag", "allowed_in": "Raman", "gruneisen_parameter": null, "slope_cm-1_per_GPa": null, "kinetic_energy_and_motion": "Cs 94%"}, {"frequency_cm-1": 46, "symmetry": "Au", "allowed_in": "infrared", "gruneisen_parameter": null, "slope_cm-1_per_GPa": null, "kinetic_energy_and_motion": "Cs 72%, Bi 28%"}, {"frequency_cm-1": 46, "symmetry": "Bg", "allowed_in": "Raman", "gruneisen_parameter": null, "slope_cm-1_per_GPa": null, "kinetic_energy_and_motion": "Cs 75%, Bi 25%"}, {"frequency_cm-1": 50, "symmetry": "Bu", "allowed_in": "infrared", "gruneisen_parameter": null, "slope_cm-1_per_GPa": null, "kinetic_energy_and_motion": "Cs 91%"}, {"frequency_cm-1": 54, "symmetry": "Bu", "allowed_in": "infrared", "gruneisen_parameter": 2.4, "slope_cm-1_per_GPa": 10.5, "kinetic_energy_and_motion": "Cs 69%, Bi 31%"}, {"frequency_cm-1": 56, "symmetry": "Bg", "allowed_in": "Raman", "gruneisen_parameter": 1.9, "slope_cm-1_per_GPa": 8.7, "kinetic_energy_and_motion": "Cs 75%, Bi 25%"}, {"frequency_cm-1": 56, "symmetry": "Ag", "allowed_in": "Raman", "gruneisen_parameter": 1.8, "slope_cm-1_per_GPa": 8.1, "kinetic_energy_and_motion": "Cs 90%"}, {"frequency_cm-1": 58, "symmetry": "Au", "allowed_in": "infrared", "gruneisen_parameter": 1.7, "slope_cm-1_per_GPa": 8.1, "kinetic_energy_and_motion": "Cs 74%, Bi 26%"}, {"frequency_cm-1": 59, "symmetry": "Bu", "allowed_in": "infrared", "gruneisen_parameter": 1.6, "slope_cm-1_per_GPa": 7.8, "kinetic_energy_and_motion": "Cs 58%, Bi 42%"}, {"frequency_cm-1": 60, "symmetry": "Bg", "allowed_in": "Raman", "gruneisen_parameter": 1.8, "slope_cm-1_per_GPa": 8.8, "kinetic_energy_and_motion": "Cs 77%, Bi 23%"}, {"frequency_cm-1": 67, "symmetry": "Au", "allowed_in": "infrared", "gruneisen_parameter": 1.8, "slope_cm-1_per_GPa": 9.6, "kinetic_energy_and_motion": "Cs 65%, Bi 35%"}, {"frequency_cm-1": 70, "symmetry": "Bu", "allowed_in": "infrared", "gruneisen_parameter": 1.6, "slope_cm-1_per_GPa": 9.0, "kinetic_energy_and_motion": "Cs 80%, Bi 20%"}, {"frequency_cm-1": 70, "symmetry": "Ag", "allowed_in": "Raman", "gruneisen_parameter": 1.5, "slope_cm-1_per_GPa": 8.7, "kinetic_energy_and_motion": "Cs 81%, Bi 19%"}, {"frequency_cm-1": 73, "symmetry": "Bg", "allowed_in": "Raman", "gruneisen_parameter": 1.8, "slope_cm-1_per_GPa": 10.9, "kinetic_energy_and_motion": "Cs 81%, Bi 19%"}, {"frequency_cm-1": 121, "symmetry": "Au", "allowed_in": "infrared", "gruneisen_parameter": 0.8, "slope_cm-1_per_GPa": 7.4, "kinetic_energy_and_motion": "Bi 97%; stretches Bi–Bi"}, {"frequency_cm-1": 128, "symmetry": "Ag", "allowed_in": "Raman", "gruneisen_parameter": 0.6, "slope_cm-1_per_GPa": 6.1, "kinetic_energy_and_motion": "Bi 99%; stretches Bi–Bi"}], "bulk_modulus_GPa": 12, "percent_change_of_axes_for_1_percent_of_volume": {"a": 0.36, "b": 0.36, "c": 0.32}}, "ground_state": {"method": "r²SCAN+rVV10", "program": "dft", "energy_above_hull_meV_per_atom": 22, "magnetic_order": "ferromagnetic", "kind_of_order_is_decided_in_this_method": false}, "notes_on_the_results": {"notes": ["If it's really a metal, free electrons largely hide the infrared lines.", "A separate calculation of its harmonic spectrum, by frozen waves, found no imaginary mode at its own wavevectors.", "The remaining notes are on the crystal's structure and ground state.", "The magnetic order is undecided, since a rougher run with opposed spins, which are slight within the atomic spheres, ended near or below parallel spins and wasn't followed up. DFT often gives a metal weak moments that the real one lacks, so this one's may not be real.", "The moments vanish in a run with spin–orbit coupling, so the magnetic order that is given may exist only without it."]}, "run_times": {"this_property": ["r²SCAN+rVV10 relaxation in a fixed cell, 7 runs (10 atoms, 180 k-points, spin-polarised): from 28 s (1 step) to 74 s (4 steps) on 16 vCPUs (AMD EPYC), summing to 5.8 min.", "r²SCAN+rVV10 finite-difference Γ-point phonons with their ground state, 3 runs (10 atoms, 180 k-points, spin-polarised): 40 to 45 min each on 16 vCPUs (Intel Xeon), summing to 2.1 h.", "Together these used 36 vCPU-hours."]}}